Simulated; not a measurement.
{"material": "amorphous Si₆₆Ca₃₄ oxynitride with 55% N", "family": "silicate glasses and oxynitrides", "design": {"base": "Si", "second": "Ca", "second_percent": 34, "third": null, "third_percent": 0, "fourth": null, "fourth_percent": 0, "nitrogen": 55}, "nominal_atomic_percent": {"Ca": 14.77, "N": 31.11, "O": 25.45, "Si": 28.67}, "method": "One cell of this glass, which learned potentials quenched from the melt and DFT then relaxed. One cell's values scatter about the glass's. Springs kept the hot anions from pairing. So fast a quench leaves more disorder than a real glass has, and the composition may really crystallise or unmix. VASP then calculated the cells in r²SCAN+rVV10 at one k-point, without spin. A cell counts as relaxed if no force is over 0.15 eV/Å. A learned potential proposes how the ions follow a strain or a field, and directions in which it slides are pinned. That can leave one cell's modulus a fifth too high. The moduli are Voigt's averages, an upper bound. Neighbours are counted within 1.32 times the cation's usual distance to its three nearest anions, and their means are over the cations. The mean bond length averages each kind of bond's median. The formation energy is from the elements' crystals and molecules, whose runs had their own cutoff and k-meshes, with no correction. The electrons' responses are plain r²SCAN's. The spectrum is of independent electrons on a finer mesh, with the empty bands raised by HSE06's shift. Tauc's line is fitted where α is 30,000 to 200,000 per cm, and no gap is given where it ends well below the cells' lowest transitions. The index is at 633 nm, from ε∞ in a finite field, with that spectrum's dispersion.", "check_against_measurements": {"summary": "Against measurements on dense films and bulk glasses of oxides and oxynitrides, this method's mean error, and its root-mean-square error in a change, were: density 1% low and 5% (45 cases); Young's modulus 18% low and 21% (29 cases); index 1% high and 3% (34 cases); dielectric constant κ 3% low and 37% (76 cases); Tauc gap 13% low and 23% (31 cases, and 1 with no value). Over amorphous materials of all sorts, they were 1% high and 2% for 50 bond lengths, and 1% high and 13% for 53 coordination numbers. No formation energy or thermal conductivity was compared.", "properties": {"density": {"bar": "met", "least_change_taken_as_resolved": "12%"}, "Young's modulus": {"bar": "missed, with an error in a change of 21% (23% among films), against a bar of 11% and 64% for predicting no change", "least_change_taken_as_resolved": "26%"}, "refractive index": {"bar": "missed, with an error in a change of 4.1% among films, against a bar of 3.5% and 19% for predicting no change", "least_change_taken_as_resolved": "7%"}, "dielectric constant κ": {"bar": "missed, with an error in a change of 37% (45% among films), against a bar of 15% and 90% for predicting no change", "least_change_taken_as_resolved": "45%"}, "Tauc gap": {"bar": "missed, with an error in a change of 23%, against a bar of 9% and 39% for predicting no change", "least_change_taken_as_resolved": "26%"}, "mean bond length": {"bar": "missed, with an error in a change of 2.7% among films, against a bar of 2% and 22% for predicting no change", "least_change_taken_as_resolved": "4%"}, "mean coordination number": {"bar": "missed, with an error in a change of 13% (15% among films), against a bar of 10% and 69% for predicting no change", "least_change_taken_as_resolved": "17%"}}}, "atoms_in_the_cell": {"Ca": 14, "N": 30, "O": 25, "Si": 28}, "density_g_per_cm3": 2.888, "youngs_modulus_gpa": 102.676, "mean_coordination": 4.524, "mean_bond_length_angstrom": 2.012, "formation_energy_ev_per_atom": -2.077, "static_dielectric_constant": 9.986, "refractive_index": 1.848, "tauc_gap_ev": 4.969, "bulk_modulus_gpa": 83.483, "shear_modulus_gpa": 39.643, "electronic_dielectric_constant": 3.327, "hse06_gap_between_levels_at_gamma_ev": 4.192, "failures": [], "structure_from_the_learned_potential": {"cubic_cell_side_angstrom": 10.758, "positions_angstrom": {"Ca": [[3.921, 8.202, 6.014], [7.316, 7.419, 3.429], [7.373, 8.017, 7.212], [7.694, 0.285, 0.437], [6.767, 6.823, 10.594], [10.206, 3.938, 10.57], [4.086, 9.167, 1.729], [7.213, 3.884, 8.755], [9.763, 5.598, 5.376], [2.555, 4.477, 7.94], [0.07, 8.609, 7.161], [5.76, 1.818, 3.156], [2.029, 2.461, 1.235], [3.076, 0.599, 8.116]], "N": [[0.359, 2.122, 8.06], [5.859, 4.62, 0.531], [6.988, 9.704, 9.215], [3.569, 6.553, 4.412], [0.795, 10.244, 9.03], [9.663, 6.715, 2.228], [7.083, 1.493, 7.802], [4.826, 8.268, 10.179], [6.904, 2.908, 5.469], [0.565, 3.618, 6.058], [5.484, 4.47, 3.641], [1.312, 7.891, 4.858], [9.629, 1.443, 5.793], [0.896, 2.415, 3.534], [8.195, 10.085, 4.417], [4.432, 2.138, 6.839], [3.647, 1.699, 3.93], [0.312, 4.996, 8.547], [3.726, 2.807, 10.442], [9.073, 1.218, 2.501], [2.961, 3.946, 5.193], [3.747, 6.701, 7.879], [0.903, 5.331, 3.766], [3.387, 5.772, 10.411], [8.889, 3.863, 7.123], [1.034, 5.041, 0.997], [8.734, 9.893, 7.162], [5.298, 5.16, 6.095], [10.405, 9.37, 3.052], [1.954, 1.246, 5.819]], "O": [[5.836, 9.973, 3.089], [3.425, 0.594, 1.214], [2.267, 7.156, 2.153], [2.221, 8.106, 9.84], [8.457, 9.243, 1.735], [5.766, 6.766, 2.055], [5.937, 1.485, 0.92], [7.658, 5.704, 4.846], [0.305, 1.817, 10.673], [0.143, 8.816, 0.624], [9.062, 0.725, 9.403], [0.008, 10.046, 5.485], [8.767, 5.647, 9.727], [4.52, 9.57, 7.726], [6.175, 8.514, 5.287], [4.887, 4.391, 8.683], [9.383, 6.817, 7.233], [6.528, 6.254, 8.294], [1.972, 10.309, 3.644], [9.175, 3.441, 4.359], [10.562, 7.656, 9.205], [3.594, 4.907, 2.042], [4.636, 0.288, 9.729], [9.829, 3.896, 2.098], [5.968, 0.466, 5.417]], "Si": [[6.456, 9.942, 4.574], [5.284, 9.595, 9.182], [1.362, 3.872, 4.558], [9.953, 8.305, 1.824], [4.473, 1.356, 0.225], [10.7, 5.357, 2.25], [0.771, 8.8, 9.91], [6.034, 1.72, 6.529], [5.128, 5.743, 7.691], [0.791, 9.319, 4.23], [4.484, 4.318, 10.339], [9.036, 10.368, 2.949], [9.872, 2.569, 3.118], [2.039, 6.752, 3.828], [3.605, 7.264, 9.52], [8.587, 2.824, 5.817], [2.096, 1.118, 4.053], [9.884, 6.23, 8.695], [4.185, 5.078, 4.748], [10.499, 3.76, 7.582], [9.197, 10.57, 5.736], [3.465, 2.288, 5.517], [0.469, 1.872, 6.35], [7.893, 0.092, 8.301], [6.532, 4.565, 5.029], [10.734, 0.957, 9.344], [2.51, 5.79, 1.142], [5.271, 5.199, 2.042]]}}, "structure_relaxed_by_dft": {"cubic_cell_side_angstrom": 10.762, "positions_angstrom": {"Ca": [[3.925, 8.195, 6.03], [7.302, 7.438, 3.416], [7.389, 8.024, 7.223], [7.673, 0.27, 0.447], [6.784, 6.844, 10.615], [10.226, 3.922, 10.551], [4.063, 9.189, 1.722], [7.23, 3.919, 8.75], [9.766, 5.625, 5.36], [2.583, 4.444, 8.014], [0.098, 8.628, 7.146], [5.772, 1.819, 3.165], [2.033, 2.463, 1.251], [3.084, 0.593, 8.116]], "N": [[0.352, 2.117, 8.06], [5.868, 4.623, 0.539], [6.991, 9.716, 9.226], [3.549, 6.559, 4.425], [0.816, 10.247, 9.022], [9.642, 6.696, 2.213], [7.109, 1.502, 7.803], [4.846, 8.261, 10.187], [6.905, 2.929, 5.474], [0.567, 3.6, 6.052], [5.476, 4.487, 3.649], [1.281, 7.882, 4.862], [9.616, 1.449, 5.779], [0.892, 2.4, 3.536], [8.197, 10.058, 4.431], [4.439, 2.134, 6.849], [3.651, 1.683, 3.938], [0.335, 5.0, 8.534], [3.724, 2.81, 10.431], [9.054, 1.21, 2.503], [2.957, 3.946, 5.202], [3.737, 6.704, 7.9], [0.893, 5.325, 3.757], [3.385, 5.76, 10.414], [8.904, 3.89, 7.113], [1.032, 5.029, 0.991], [8.764, 9.901, 7.185], [5.299, 5.185, 6.099], [10.396, 9.351, 3.038], [1.959, 1.241, 5.824]], "O": [[5.84, 9.98, 3.088], [3.41, 0.594, 1.208], [2.255, 7.149, 2.153], [2.247, 8.123, 9.929], [8.427, 9.224, 1.749], [5.75, 6.773, 2.054], [5.923, 1.488, 0.931], [7.663, 5.724, 4.836], [0.335, 1.815, 10.677], [0.078, 8.822, 0.588], [9.076, 0.725, 9.432], [10.761, 10.065, 5.464], [8.793, 5.662, 9.71], [4.508, 9.57, 7.738], [6.161, 8.527, 5.308], [4.906, 4.405, 8.696], [9.414, 6.84, 7.218], [6.53, 6.276, 8.306], [1.961, 10.305, 3.638], [9.187, 3.454, 4.349], [10.628, 7.65, 9.169], [3.59, 4.898, 2.042], [4.634, 0.284, 9.734], [9.834, 3.877, 2.076], [5.988, 0.488, 5.413]], "Si": [[6.458, 9.95, 4.582], [5.289, 9.59, 9.194], [1.36, 3.866, 4.553], [9.932, 8.292, 1.811], [4.463, 1.361, 0.219], [10.692, 5.348, 2.237], [0.787, 8.805, 9.913], [6.047, 1.736, 6.536], [5.127, 5.76, 7.697], [0.777, 9.314, 4.22], [4.495, 4.318, 10.353], [9.031, 10.359, 2.958], [9.872, 2.558, 3.114], [2.025, 6.749, 3.829], [3.611, 7.266, 9.544], [8.589, 2.842, 5.812], [2.095, 1.107, 4.063], [9.92, 6.238, 8.678], [4.175, 5.089, 4.761], [10.515, 3.766, 7.57], [9.189, 10.579, 5.748], [3.473, 2.293, 5.524], [0.459, 1.857, 6.347], [7.909, 0.098, 8.316], [6.533, 4.586, 5.032], [10.75, 0.954, 9.346], [2.506, 5.781, 1.14], [5.269, 5.2, 2.048]]}}, "run_times": ["melt and quench on the learned potential PET-MAD-S 1.6 (with VASP's single points, to correct its pressure), 6 runs (97 to 103 atoms): 5,312 to 5,981 s each on 4 vCPUs (AMD EPYC).", "r²SCAN+rVV10 relaxation in VASP, 6 runs (97 to 103 atoms): 256 to 690 s each on 16 vCPUs (AMD EPYC, Intel Xeon).", "r²SCAN response to a field in VASP, 4 runs (97 to 103 atoms): 845 to 1,074 s each on 16 vCPUs (AMD EPYC, Intel Xeon).", "r²SCAN+rVV10 force constants in VASP, 4 runs (97 to 103 atoms): 319 to 634 s each on 16 vCPUs (AMD EPYC, Intel Xeon).", "r²SCAN+rVV10 elastic constants in VASP, 6 runs (97 to 103 atoms): 473 to 803 s each on 16 vCPUs (AMD EPYC, Intel Xeon).", "HSE06 levels in VASP, 4 runs (97 to 103 atoms): 116 to 198 s each on 16 vCPUs (AMD EPYC).", "r²SCAN optical spectrum in VASP, 4 runs (97 to 103 atoms): 417 to 674 s each on 16 vCPUs (AMD EPYC, Intel Xeon)."]}